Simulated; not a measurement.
{"formula": "La2FeCuC", "space_group": "P4/mmm", "property": "Bader charges", "method": {"name": "r²SCAN, with Bader's analysis of the density", "program": "our DFT code", "known_error": "In our tests on over 100 crystals, our DFT code's and VASP's mean charges of an element differed by 0.01 e in the median, and by about 0.3 e at most, in perchlorates, where our DFT code's match a calculation with all the electrons."}, "notes": ["A Bader charge is not an oxidation state: in a salt it's usually smaller, and in an alloy it also counts how the atoms share the space.", "Our own script averages the atoms' charges, and gives any maximum of the density on a bond between two like atoms of a non-metal or metalloid to those atoms.", "Electrons between the atoms, as in an electride, count as an atom's unless the density has a maximum there.", "The remaining notes are on the crystal's structure and ground state.", "r²SCAN puts the magnetic metals Cr, Fe and Co too low in energy beside many of their compounds, so one that has been made can seem unstable, most of all where that element is among its competing phases.", "r²SCAN can give a metal moments that are too large, or that the real one lacks, and can choose the wrong order."], "values": {"mean_charges_e": {"La": 1.41, "Fe": -0.02, "Cu": -1.1, "C": -1.7}, "mean_basin_volumes_Å3": {"La": 23.2, "Fe": 18.4, "Cu": 26.5, "C": 14.2}}, "structure": {"cell": {"a": 5.313, "c": 3.735}, "sites": [["La", "2e", 0, 0.5, 0.5], ["Fe", "1a", 0, 0, 0], ["Cu", "1c", 0.5, 0.5, 0], ["C", "1b", 0, 0, 0.5]], "relaxed_in": "r²SCAN", "starting_structure": "a calculated one from the Alexandria database"}, "ground_state": {"method": "r²SCAN", "program": "our DFT code", "energy_above_hull_meV_per_atom": 69, "magnetic_order": "antiferromagnetic"}, "run_times": {"this_property": ["Our DFT code, r²SCAN single point with Bader charges (10 atoms, 400 k-points, spin-polarised): 59 s on 4 vCPUs (AMD EPYC)."]}}